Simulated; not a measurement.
{"formula": "Th2TiN4", "space_group": "Cmce", "property": "spin–orbit splittings at the band edges", "method": {"name": "r²SCAN with spin–orbit coupling", "program": "dft", "known_error": "In our tests on 11 semiconductors with no atom heavier than tellurium, r²SCAN's split-off energies were typically 5% under the measured ones (in Carrier and Wei, arXiv:cond-mat/0403409), while its gaps are usually too narrow, and its spin splittings have had only one test against measurement (Sakano et al., arXiv:1205.3005)."}, "notes": ["The bands, and so the gap, were made self-consistent with spin–orbit coupling, with no atom moved.", "The crystal has an inversion, which with time reversal keeps every level twofold, so no band's spins are split.", "Coordinates of k are in the reciprocal axes of the conventional cell."], "structure": {"cell": {"a": 5.552, "b": 12.429, "c": 5.642}, "sites": [["Th", "8f", 0, 0.141, 0.4872], ["Ti", "4a", 0, 0, 0], ["N", "8e", 0.25, 0.4837, 0.25], ["N", "8f", 0, 0.1746, 0.0609]], "relaxed_in": "r²SCAN", "starting_structure": "a calculated one from the Alexandria database"}, "values": {"r²SCAN_gap_without_the_coupling_eV": 0.58, "r²SCAN_gap_with_the_coupling_eV": 0.51, "valence_top_at": "zone-boundary point k = (0, 1, 0)", "conduction_bottom_at": "zone-boundary point k = (0, 1, 0)", "valence_spin_splitting_meV": 0, "valence_spin_splitting_coefficient_α_eV_Å": 0, "conduction_spin_splitting_meV": 0, "conduction_spin_splitting_coefficient_α_eV_Å": 0}, "ground_state": {"method": "r²SCAN", "program": "dft", "energy_above_hull_meV_per_atom": 0, "magnetic_order": "none"}, "notes_on_the_results": {"notes": ["Without the coupling, neither edge is a threefold level that lies clear of the other bands, so no split-off energy is given.", "The remaining notes are on the crystal's structure and ground state.", "At its size, the gap in r²SCAN is typically 20 to 40% too narrow, by our tests, and can be under half the real one."]}, "run_times": {"this_property": ["r²SCAN+SOC single point with band energies (14 atoms, 96 k-points, with a search for the band edges over many further k-points): 19 s on 16 vCPUs (AMD EPYC)."]}}